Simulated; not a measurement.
{"formula": "Ba2SrPuO6", "space_group": "P2_1/c", "property": "relaxed structure and formation energy", "method": {"name": "r²SCAN", "program": "dft", "known_error": "On compounds of Pa to Cm in our tests, with or without rVV10, it missed over 50 measured formation enthalpies by 0.07 to 0.08 eV per atom and 147 volumes by 2.2% on average."}, "notes": ["A learned potential took the relaxation's first steps, and DFT finished it. No distortion of lower symmetry was looked for, except any that an order of spins or orbitals brings, so the crystal may be unstable against one.", "The values with spin–orbit coupling rest on a further run, with no atom moved and the spins started along c. All the others leave it out. With Pa to Cm we haven't tested the coupling's effect on the formation energy against measurement, and it can differ much between functionals and between programs.", "The hull is built from a list of measured and predicted phases of these elements, in the same method. Most of those were relaxed by a learned potential and then loosely by DFT, which in a few left the potential's cell as it was.", "In our tests the cohesive energies of Th to Cm missed by up to 1 eV per atom.", "The density takes Pu's mass number as 244.", "A label such as O1 counts that element's sites, in the structure's order.", "The formation energy is relative to bcc Ba, fcc Sr (ferromagnetic in r²SCAN, unlike the real metal; the moments lower that metal by about 8 meV per Sr atom), distorted δ-Pu (not its usual form, antiferromagnetic in r²SCAN, unlike the real metal) and O₂ molecules.", "Our list of phases has no other structure of this formula, so none was compared.", "A partly filled 5f shell has several states in r²SCAN, and a calculation can end in one that is up to 0.1 eV per atom above the lowest, with another gap and another ranking of the magnetic orders.", "The moments on plutonium are the spins alone, without the orbital moment, which opposes the spin and is usually as large or larger. The real moments on plutonium, and their order, may be quite different, or they may vanish.", "Plutonium has no stable isotope, so this crystal is radioactive.", "Its gap is called direct or indirect in the zone of the magnetic cell, which is twice as large as the crystal's primitive cell and folds its bands. r²SCAN puts the filled 5f levels of plutonium too high and the empty ones too low, so the real gap may be much wider than r²SCAN's, as it was by 1.5 to 2 eV in our tests of three dioxides.", "With spin–orbit coupling a gap in r²SCAN is usually too narrow, so it needn't be nearer the real one than the gap without.", "r²SCAN can choose the wrong magnetic order, or give one to a crystal that really has none."], "caution": "Some of these results are doubtful; see the notes after them.", "values": {"formation_energy_eV_per_atom": -3.07, "energy_above_hull_meV_per_atom": 0, "cohesive_energy_eV_per_atom": 5.69, "band_gap_eV": 0.91, "gap_is_direct": true, "least_direct_gap_eV": 0.91, "density_g_per_cm3": 6.8, "volume_Å3_per_atom": 17.15, "magnetic_order": "antiferromagnetic", "kind_of_order_is_decided_in_this_method": false, "net_moment_μB_per_formula_unit": 0.0, "formation_energy_with_spin_orbit_eV_per_atom": -3.122, "band_gap_with_spin_orbit_eV": 0.81, "dimensions_of_bonding": 3, "is_polar": false, "nearest_neighbours_Å": {"Pu–O": 2.05, "Sr–O": 2.46, "Ba–O": 2.66}, "neighbours": {"Ba": "8 O at 2.66 to 3.15 Å [2 more O at 3.56 to 3.63 Å]", "Sr": "6 O (4 at 2.46 and 2 at 2.47 Å) [SrO₆ octahedron, angles 87 to 93°]", "Pu": "6 O (2 at 2.05 and 4 at 2.08 Å) [PuO₆ octahedron]", "O1": "1 Pu at 2.08 Å, 1 Sr at 2.46 Å and 2 Ba at 2.66 and 2.81 Å", "O2": "1 Pu at 2.05 Å, 1 Sr at 2.46 Å and 3 Ba (1 at 2.71, 1 at 3.02 and 1 at 3.12 Å)", "O3": "1 Pu at 2.08 Å, 1 Sr at 2.47 Å and 3 Ba (1 at 2.70, 1 at 2.96 and 1 at 3.15 Å)"}, "shortest_distances_of_other_pairs_Å": {"Ba–Sr": 3.66, "Ba–Pu": 3.66}, "lowest_mixture_of_other_formulas": [{"formula": "Ba3PuO6", "space_group": "P2_1/c", "share_of_atoms": 0.667, "formation_energy_eV_per_atom": -3.014, "structure_is_by_analogy": true}, {"formula": "Sr3PuO6", "space_group": "R-3", "share_of_atoms": 0.333, "formation_energy_eV_per_atom": -3.073, "structure_is_from": "Alexandria"}], "energy_above_that_mixture_meV_per_atom": -36}, "measured": ["Measured on Ba2SrPuO6 (phase not stated): formation enthalpy -3023.3 kJ/mol (single crystal, 298.15 K).", "Measured on Ba2SrPuO6 (phase not stated): formation enthalpy -3023.3 kJ/mol, or -3.1334 eV/atom (single crystal, 298.15 K)."], "structure": {"cell": {"a": 6.227, "b": 6.258, "c": 10.734, "beta": 124.92}, "sites": [["Ba", "4e", 0.2558, 0.0329, 0.7497], ["Sr", "2a", 0, 0, 0], ["Pu", "2d", 0.5, 0, 0.5], ["O", "4e", 0.1885, 0.0285, 0.273], ["O", "4e", 0.2745, 0.6892, 0.0389], ["O", "4e", 0.3598, 0.2345, 0.0491]], "relaxed_in": "r²SCAN", "before_relaxation": {"source": "a calculated one from the Alexandria database", "space_group": "P2_1/c", "cell": {"a": 6.277, "b": 6.328, "c": 10.846, "beta": 125}, "sites": [["Ba", "4e", 0.2578, 0.0335, 0.7496], ["Sr", "2a", 0, 0, 0], ["Pu", "2d", 0.5, 0, 0.5], ["O", "4e", 0.1898, 0.0283, 0.2739], ["O", "4e", 0.2793, 0.6924, 0.0408], ["O", "4e", 0.3598, 0.2363, 0.05]]}}, "notes_on_the_results": {"notes": ["Through its 8 O, Ba shares faces with 1 Sr and 1 Pu, edges with 4 Ba, 2 Sr and 2 Pu, and corners with 6 Ba, 1 Sr and 1 Pu. Through its 6 O, Sr shares faces with 2 Ba, edges with 4 Ba, and corners with 2 Ba and 6 Pu. Through its 6 O, Pu shares faces with 2 Ba, edges with 4 Ba, and corners with 2 Ba and 6 Sr.", "The relaxed crystal is itself among the listed phases, one built by analogy with a form of Ba₂SrUO₆.", "The magnetic order is undecided, since the lowest states are too close to rank with confidence.", "The gap depends on the order: in r²SCAN and on the same k-points, another state, with a net moment of 2.0 μB per formula unit, has a gap that is 0.07 eV narrower.", "Its band edges weren't searched for again with spin–orbit coupling, so its gap with that may be too wide."]}, "run_times": {"relaxation_and_ground_state": ["The learned potential PET-OMat, first guess at the structure, which DFT may not use (20 atoms): 8 s on 4 vCPUs (AMD EPYC).", "r²SCAN single point, 5 runs (20 atoms): from 21 s (36 k-points, light settings) to 2.3 min (36 k-points, spin-polarised) on 4 vCPUs (Intel Xeon), summing to 6.5 min.", "r²SCAN single point, 19 runs (spin-polarised): from 22 s (20 atoms, 36 k-points, light settings) to 2.8 min (40 atoms, 16 k-points, light settings) on 16 vCPUs, summing to 22 min.", "r²SCAN relaxation (20 atoms, 60 k-points, spin-polarised, 8 steps): 4.6 min on 16 vCPUs (Intel Xeon).", "r²SCAN single point with band energies, 3 runs (40 atoms, spin-polarised): from 98 s (16 k-points, bands at 11 k-points) to 5.0 min (54 k-points, bands at 89 k-points) on 16 vCPUs (Intel Xeon), summing to 8.7 min.", "r²SCAN+SOC single point with band energies (40 atoms, 16 k-points, bands at 11 k-points): 8.5 min on 16 vCPUs (AMD EPYC).", "Together these used 12 vCPU-hours."]}}